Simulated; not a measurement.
{"formula": "RbScCr2O8", "space_group": "C2/m", "property": "spin–orbit splittings at the band edges", "method": {"name": "r²SCAN with spin–orbit coupling", "program": "dft", "known_error": "In our tests on 11 semiconductors with no atom heavier than tellurium, r²SCAN's split-off energies were typically 5% under the measured ones (in Carrier and Wei, arXiv:cond-mat/0403409), while its gaps are usually too narrow, and its spin splittings have had only one test against measurement (Sakano et al., arXiv:1205.3005)."}, "notes": ["The bands, and so the gap, were made self-consistent with spin–orbit coupling, with no atom moved.", "The crystal has an inversion, which with time reversal keeps every level twofold, so no band's spins are split.", "Coordinates of k are in the reciprocal axes of the conventional cell.", "The remaining notes are on the crystal's structure and ground state.", "In a chromate or an alkali metal's vanadate, the gap in r²SCAN can be too wide, as four were by 15 to 23% in our tests."], "structure": {"cell": {"a": 9.052, "b": 5.607, "c": 8.099, "beta": 94.37}, "sites": [["Rb", "2a", 0, 0, 0], ["Sc", "2c", 0, 0, 0.5], ["Cr", "4i", 0.3697, 0, 0.7087], ["O", "4i", 0.225, 0, 0.5742], ["O", "4i", 0.3201, 0, 0.8938], ["O", "8j", 0.0299, 0.2576, 0.3187]], "relaxed_in": "r²SCAN", "starting_structure": "a calculated one from the Materials Cloud three-dimensional crystals database, as copied in the data set Massive Atomic Diversity"}, "values": {"r²SCAN_gap_without_the_coupling_eV": 2.72, "r²SCAN_gap_with_the_coupling_eV": 2.71, "valence_top_at": "zone-boundary point k = (0, 0, 0.5)", "conduction_bottom_at": "Γ", "valence_spin_splitting_meV": 0, "valence_spin_splitting_coefficient_α_eV_Å": 0, "conduction_spin_splitting_meV": 0, "conduction_spin_splitting_coefficient_α_eV_Å": 0}, "ground_state": {"method": "r²SCAN", "program": "dft", "energy_above_hull_meV_per_atom": 0, "magnetic_order": "none"}, "notes_on_the_results": {"notes": ["Without the coupling, neither edge is a threefold level that lies clear of the other bands, so no split-off energy is given."]}, "run_times": {"this_property": ["r²SCAN+SOC single point with band energies (12 atoms, 48 k-points, with a search for the band edges over many further k-points): 10 s on 16 vCPUs (AMD EPYC)."]}}